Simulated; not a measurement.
{"formula": "Na2In2SiS6", "space_group": "Cc", "property": "orbital make-up of the electronic states", "method": {"name": "r²SCAN, with Löwdin's projections of the states", "program": "our DFT code", "known_error": "In our tests on 61 crystals, our DFT code and VASP agreed within 0.05 eV on a centre and 1 point on a share nine times in ten, but another choice of orbitals often changes a share by 10 to 60% of itself, and typically moves a centre by 0.1 eV, or by 0.3 for an early metal's d and 0.7 for a metal's p."}, "notes": ["Our DFT code projects the states on free atoms' orbitals, made orthogonal by Löwdin's method, and our own script averages over energy, so counts and shares are approximate.", "A shell's centre is the mean energy of the middle 80% of its filled states, over all its element's atoms, and its marks are the means around their 10% and 90% points. Its count includes its share of the bonds, so a formally empty shell has one too.", "Energies are from the valence-band top, and states are counted down to −17 eV. A shell may have gaps between its marks, so its centre is a mean and needn't be a level. Weight in a distant band can pull a mark far out, and the centre too.", "The shares of the highest filled and the lowest empty state are means over any states that are degenerate with them. Those within 0.3 eV can differ, since a flatter band nearby can outweigh that state.", "The rest of the states lies in shells that aren't named, such as most elements' outer s, or in no orbital, as between the atoms. At the lowest empty state it is so large that the named shells are a poor description. Most metals' empty p shells aren't projected on, so their neighbours' counts and shares take in part of that weight.", "These states are calculated without spin–orbit coupling, which would split In 5p.", "The remaining notes are on the crystal's structure and ground state.", "The gap in r²SCAN is typically 20 to 30% too narrow, by our tests."], "structure": {"cell": {"a": 12.023, "b": 7.901, "c": 12.318, "beta": 108.26}, "sites": [["Na", "4a", 0, 0.0718, 0], ["Na", "4a", 0.2199, 0.2915, 0.6811], ["In", "4a", 0.0433, 0.4116, 0.3175], ["In", "4a", 0.3606, 0.0524, 0.0157], ["Si", "4a", 0.2978, 0.2176, 0.2592], ["S", "4a", 0.0235, 0.279, 0.4901], ["S", "4a", 0.2235, 0.0071, 0.3188], ["S", "4a", 0.2243, 0.2354, 0.079], ["S", "4a", 0.256, 0.4432, 0.3359], ["S", "4a", 0.421, 0.2045, 0.6333], ["S", "4a", 0.4841, 0.2181, 0.3083]], "relaxed_in": "r²SCAN", "starting_structure": "a measured one from the Crystallography Open Database"}, "values": {"filled_shells": {"In 5s": {"electrons_per_atom": 0.9, "centre_eV": -5.61, "lower_mark_eV": -12.1, "upper_mark_eV": -3.3}, "In 5p": {"electrons_per_atom": 1.5, "centre_eV": null, "lower_mark_eV": null, "upper_mark_eV": -1.2}, "Si 3p": {"electrons_per_atom": 2.2, "centre_eV": null, "lower_mark_eV": null, "upper_mark_eV": -2.5}, "S 3p": {"electrons_per_atom": 4.8, "centre_eV": -1.61, "lower_mark_eV": -4.3, "upper_mark_eV": -0.3}}, "shares_within_0.3_eV_of_the_valence_band_top_percent": {"S 3p": 97, "In 5p": 1, "the rest": 2}, "shares_within_0.3_eV_of_the_conduction_band_bottom_percent": {"In 5s": 33, "S 3p": 26, "In 5p": 3, "Si 3p": 1, "the rest": 38}, "shares_of_the_highest_filled_state_percent": {"S 3p": 97, "In 5p": 1, "the rest": 2}, "shares_of_the_lowest_empty_state_percent": {"In 5s": 31, "S 3p": 21, "In 5p": 2, "Si 3p": 1, "the rest": 45}}, "ground_state": {"method": "r²SCAN", "program": "our DFT code", "energy_above_hull_meV_per_atom": 0, "magnetic_order": "none"}, "notes_on_the_results": {"notes": ["Part of In 5p lies far down, among the s bands, which pull its lower mark down to −12.1 eV, and can pull its centre too, which comes out at −4.92 eV, so neither is given as a value.", "Part of Si 3p lies far down, among the s bands, which pull its lower mark down to −12.0 eV, and can pull its centre too, which comes out at −6.14 eV, so neither is given as a value."]}, "run_times": {"this_property": ["Our DFT code, r²SCAN single point with density of states (22 atoms, 48 k-points, 405-point k-mesh for the density of states): 87 s on 16 vCPUs (AMD EPYC)."]}}